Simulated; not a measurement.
{"material": "amorphous Hf₃₇La₃₇Al₂₆ oxide", "family": "amorphous high-κ oxides", "design": {"base": "Al", "second": "Hf", "second_percent": 37, "third": "La", "third_percent": 37, "fourth": null, "fourth_percent": 0, "nitrogen": 0}, "nominal_atomic_percent": {"Al": 9.68, "Hf": 13.78, "La": 13.78, "O": 62.76}, "method": "One cell of this glass, which learned potentials quenched from the melt and DFT then relaxed. One cell's values scatter about the glass's. Springs kept the hot anions from pairing. So fast a quench leaves more disorder than a real glass has, and the composition may really crystallise or unmix. VASP then calculated the cells in r²SCAN+rVV10 at one k-point, without spin. A cell counts as relaxed if no force is over 0.15 eV/Å. A learned potential proposes how the ions follow a strain or a field, and directions in which it slides are pinned. That can leave one cell's modulus a fifth too high. The moduli are Voigt's averages, an upper bound. Neighbours are counted within 1.32 times the cation's usual distance to its three nearest anions, and their means are over the cations. The mean bond length averages each kind of bond's median. The formation energy is from the elements' crystals and molecules, whose runs had their own cutoff and k-meshes, with no correction. The electrons' responses are plain r²SCAN's. The spectrum is of independent electrons on a finer mesh, with the empty bands raised by HSE06's shift. Tauc's line is fitted where α is 30,000 to 200,000 per cm, and no gap is given where it ends well below the cells' lowest transitions. The index is at 633 nm, from ε∞ in a finite field, with that spectrum's dispersion.", "check_against_measurements": {"summary": "Against measurements on dense films and bulk glasses of oxides and oxynitrides, this method's mean error, and its root-mean-square error in a change, were: density 1% low and 5% (45 cases); Young's modulus 18% low and 21% (29 cases); index 1% high and 3% (34 cases); dielectric constant κ 3% low and 37% (76 cases); Tauc gap 13% low and 23% (31 cases, and 1 with no value). Over amorphous materials of all sorts, they were 1% high and 2% for 50 bond lengths, and 1% high and 13% for 53 coordination numbers. No formation energy or thermal conductivity was compared.", "properties": {"density": {"bar": "met", "least_change_taken_as_resolved": "12%"}, "Young's modulus": {"bar": "missed, with an error in a change of 21% (23% among films), against a bar of 11% and 64% for predicting no change", "least_change_taken_as_resolved": "26%"}, "refractive index": {"bar": "missed, with an error in a change of 4.1% among films, against a bar of 3.5% and 19% for predicting no change", "least_change_taken_as_resolved": "7%"}, "dielectric constant κ": {"bar": "missed, with an error in a change of 37% (45% among films), against a bar of 15% and 90% for predicting no change", "least_change_taken_as_resolved": "57%"}, "Tauc gap": {"bar": "missed, with an error in a change of 23%, against a bar of 9% and 39% for predicting no change", "least_change_taken_as_resolved": "26%"}, "mean bond length": {"bar": "missed, with an error in a change of 2.7% among films, against a bar of 2% and 22% for predicting no change", "least_change_taken_as_resolved": "4%"}, "mean coordination number": {"bar": "missed, with an error in a change of 13% (15% among films), against a bar of 10% and 69% for predicting no change", "least_change_taken_as_resolved": "17%"}}}, "known_limit": "In the comparison with measurements, five of nine films with much La or Zr had a calculated κ of 1.6 to 1.8 times the measured one, though two of LaLuO₃ had a third too little. So a rise in κ that comes from adding either may not be real.", "atoms_in_the_cell": {"Al": 10, "Hf": 14, "La": 14, "O": 64}, "density_g_per_cm3": 7.03, "youngs_modulus_gpa": 101.926, "mean_coordination": 6.158, "mean_bond_length_angstrom": 2.228, "formation_energy_ev_per_atom": -3.631, "static_dielectric_constant": 20.268, "refractive_index": 2.015, "tauc_gap_ev": 5.542, "bulk_modulus_gpa": 110.904, "shear_modulus_gpa": 37.839, "electronic_dielectric_constant": 3.954, "hse06_gap_between_levels_at_gamma_ev": 5.294, "failures": [], "structure_from_the_learned_potential": {"cubic_cell_side_angstrom": 11.091, "positions_angstrom": {"Al": [[3.779, 6.541, 4.532], [9.374, 1.349, 0.653], [4.328, 8.439, 9.174], [2.175, 10.4, 9.595], [11.063, 10.24, 7.542], [2.707, 3.261, 6.902], [0.456, 10.061, 4.63], [8.297, 6.368, 0.31], [5.558, 7.741, 0.124], [5.967, 6.851, 2.664]], "Hf": [[6.539, 1.436, 2.711], [0.396, 2.082, 9.282], [5.912, 8.054, 6.153], [3.314, 5.361, 1.986], [10.172, 1.466, 3.565], [6.371, 0.082, 10.735], [6.642, 5.903, 8.472], [0.561, 7.365, 3.184], [3.545, 1.552, 0.345], [0.653, 3.92, 0.945], [0.966, 4.65, 4.979], [9.139, 3.54, 6.359], [6.067, 3.904, 0.578], [0.829, 10.415, 1.756]], "La": [[0.81, 7.386, 10.949], [2.949, 2.05, 3.603], [1.636, 7.592, 6.834], [3.291, 5.17, 9.175], [6.091, 2.553, 8.302], [7.745, 11.033, 5.726], [9.083, 6.99, 5.558], [5.903, 4.023, 4.987], [4.187, 9.736, 2.87], [8.576, 9.12, 9.119], [8.902, 4.519, 2.726], [3.574, 11.019, 6.701], [8.317, 9.296, 2.35], [10.355, 5.32, 8.82]], "O": [[1.031, 0.183, 8.57], [1.813, 2.813, 5.466], [5.437, 2.173, 10.579], [7.573, 7.477, 7.447], [1.393, 9.725, 11.004], [9.509, 7.109, 10.318], [2.915, 9.198, 8.488], [1.914, 6.496, 4.577], [1.592, 2.144, 0.097], [10.746, 5.32, 6.459], [6.71, 10.639, 3.379], [6.939, 7.022, 10.364], [2.236, 4.975, 0.191], [4.03, 3.329, 1.403], [2.132, 3.093, 8.553], [5.324, 5.741, 1.31], [5.221, 1.982, 4.066], [10.83, 3.737, 10.247], [3.953, 7.319, 10.509], [8.215, 1.739, 3.811], [1.415, 6.431, 8.875], [7.566, 2.35, 6.442], [1.553, 4.099, 2.844], [5.684, 9.949, 6.587], [10.008, 0.126, 1.817], [10.931, 8.608, 8.22], [7.87, 6.739, 2.091], [7.926, 9.972, 0.127], [10.72, 8.597, 1.792], [8.24, 4.726, 7.954], [1.901, 6.854, 1.826], [10.546, 5.853, 3.901], [2.691, 0.252, 1.698], [5.158, 0.463, 1.374], [7.621, 1.487, 0.826], [0.895, 0.582, 3.575], [5.614, 4.649, 9.766], [5.472, 9.319, 10.2], [1.565, 9.294, 3.307], [4.1, 7.192, 2.908], [3.535, 0.377, 9.832], [6.681, 3.591, 2.501], [10.92, 8.33, 4.915], [10.564, 5.532, 1.18], [10.392, 3.17, 4.696], [7.557, 8.641, 5.003], [9.361, 10.56, 7.368], [5.903, 6.563, 4.494], [3.519, 11.034, 4.56], [10.078, 1.026, 10.23], [6.866, 0.428, 8.889], [9.854, 10.765, 4.524], [5.968, 8.4, 1.714], [2.515, 5.014, 6.613], [7.936, 4.642, 0.287], [5.069, 7.329, 8.035], [1.181, 10.167, 6.226], [3.872, 4.811, 3.938], [4.201, 2.302, 6.872], [10.404, 2.847, 7.756], [5.617, 4.848, 7.15], [3.903, 7.925, 5.65], [10.171, 2.633, 1.749], [8.176, 4.828, 5.048]]}}, "structure_relaxed_by_dft": {"cubic_cell_side_angstrom": 11.066, "positions_angstrom": {"Al": [[3.77, 6.524, 4.514], [9.321, 1.348, 0.631], [4.345, 8.398, 9.189], [2.202, 10.383, 9.572], [11.043, 10.221, 7.534], [2.689, 3.251, 6.879], [0.446, 10.058, 4.619], [8.522, 6.26, 0.371], [5.605, 7.621, 0.159], [5.975, 6.81, 2.677]], "Hf": [[6.503, 1.438, 2.717], [0.385, 2.066, 9.258], [5.896, 8.026, 6.144], [3.293, 5.358, 1.945], [10.134, 1.463, 3.539], [6.321, 0.072, 10.72], [6.685, 5.911, 8.504], [0.549, 7.376, 3.175], [3.522, 1.576, 0.338], [0.6, 3.935, 0.91], [0.97, 4.645, 4.925], [9.12, 3.537, 6.343], [6.073, 3.888, 0.582], [0.815, 10.41, 1.748]], "La": [[0.852, 7.416, 10.873], [2.93, 2.05, 3.594], [1.641, 7.59, 6.789], [3.338, 5.17, 9.103], [6.085, 2.548, 8.302], [7.713, 11.01, 5.722], [9.068, 6.974, 5.563], [5.846, 4.002, 5.027], [4.177, 9.706, 2.868], [8.564, 9.109, 9.141], [8.838, 4.458, 2.778], [3.568, 10.988, 6.695], [8.282, 9.252, 2.375], [10.413, 5.299, 8.761]], "O": [[1.054, 0.183, 8.554], [1.775, 2.8, 5.46], [5.422, 2.164, 10.561], [7.561, 7.497, 7.435], [1.428, 9.728, 10.991], [9.554, 7.105, 10.211], [2.937, 9.165, 8.49], [1.908, 6.5, 4.546], [1.551, 2.159, 0.094], [10.755, 5.328, 6.416], [6.681, 10.621, 3.383], [7.035, 6.964, 10.384], [2.183, 4.977, 0.154], [3.992, 3.348, 1.371], [2.126, 3.098, 8.539], [5.334, 5.757, 1.285], [5.19, 1.977, 4.076], [10.744, 3.698, 10.213], [3.969, 7.262, 10.508], [8.181, 1.76, 3.812], [1.467, 6.437, 8.815], [7.554, 2.341, 6.444], [1.501, 4.091, 2.806], [5.671, 9.925, 6.563], [9.98, 0.147, 1.8], [10.93, 8.598, 8.217], [7.883, 6.693, 2.138], [7.91, 10.002, 0.163], [10.69, 8.593, 1.765], [8.269, 4.757, 7.921], [1.848, 6.819, 1.8], [10.517, 5.842, 3.857], [2.656, 0.307, 1.709], [5.116, 0.476, 1.385], [7.573, 1.524, 0.841], [0.878, 0.585, 3.593], [5.624, 4.649, 9.771], [5.505, 9.248, 10.211], [1.558, 9.286, 3.295], [4.071, 7.169, 2.882], [3.566, 0.378, 9.81], [6.61, 3.608, 2.54], [10.891, 8.325, 4.911], [10.362, 5.547, 1.073], [10.351, 3.177, 4.663], [7.508, 8.575, 4.949], [9.342, 10.536, 7.344], [5.822, 6.518, 4.503], [3.507, 11.0, 4.55], [10.023, 1.006, 10.18], [6.833, 0.406, 8.873], [9.801, 10.723, 4.48], [5.983, 8.362, 1.737], [2.555, 5.006, 6.567], [7.927, 4.582, 0.315], [5.077, 7.291, 8.043], [1.177, 10.161, 6.213], [3.815, 4.784, 3.906], [4.189, 2.295, 6.856], [10.415, 2.841, 7.709], [5.615, 4.83, 7.203], [3.882, 7.914, 5.641], [10.13, 2.63, 1.731], [8.128, 4.824, 5.064]]}}, "run_times": ["melt and quench on the learned potential PET-MAD-S 1.6 (with VASP's single points, to correct its pressure), 6 runs (102 atoms): 4,967 to 7,287 s each on 4 vCPUs (AMD EPYC, Intel Xeon).", "r²SCAN+rVV10 relaxation in VASP, 6 runs (102 atoms): 626 to 1,344 s each on 16 vCPUs (AMD EPYC, Intel Xeon).", "r²SCAN response to a field in VASP, 4 runs (102 atoms): 2,792 to 3,527 s each on 16 vCPUs (AMD EPYC).", "r²SCAN+rVV10 force constants in VASP, 4 runs (102 atoms): 794 to 2,473 s each on 16 vCPUs (AMD EPYC).", "r²SCAN+rVV10 elastic constants in VASP, 6 runs (102 atoms): 1,375 to 3,551 s each on 16 vCPUs (AMD EPYC, Intel Xeon).", "HSE06 levels in VASP, 4 runs (102 atoms): 320 to 505 s each on 16 vCPUs (AMD EPYC, Intel Xeon).", "r²SCAN optical spectrum in VASP, 4 runs (102 atoms): 1,114 to 1,956 s each on 16 vCPUs (AMD EPYC)."]}